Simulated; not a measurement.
{"material": "amorphous SiO₂/largely crystalline HfO₂ with an oxide layer of 50% Ga and 50% Li", "family": "dipole layers between amorphous silica and largely crystalline hafnia", "design": {"dopant": "Li", "codopant": "Ga", "share": 50}, "added_cations_1e14_per_cm2": {"Ga": 3.63, "Li": 3.63}, "method": "Learned potentials made this structure. NEP89 quenched the two films, and PET-MAD relaxed them, and then, with every mass set to 25 u, melted the middle of the stack at 5000 K, held it at 3200 K for 4.5 ps, cooled it to 1400 K in 9 ps and then to 100 K, and relaxed it. r²SCAN at 500 eV (PAW, Γ point, dipole correction) then relaxed it for up to 12 steps, towards 0.12 eV/Å. Atoms tagged 0 stayed where the potentials put them, and those tagged 2 moved as one body. The undoped stacks' and crystalline oxides' values were calculated beforehand in the DFT code, with the same PAW files. A threshold shift is the vacuum step of a blank, which is the same stack with a layer of HfO₂, less this stack's.", "check_against_measurements": "This method missed its check: for six elements, differences between mean shifts were 0.32 V off, where 0.25 was allowed and predicting no change gives 0.44. That supports a large change's direction, and not its size. The other quantities are unchecked. No measured shift was compared for Ga. No measured shift was compared for Li.", "limits": "There is no silicon channel, gate metal or fixed charge, and the layer was put at the interface by hand. The potentials have no explicit long-range electrostatics. PET-MAD's energies favour large dipoles more than r²SCAN's do, so it probably exaggerates differences between layers. The slab's free faces can set its gap. The melt's height is fixed by an assumed volume for each oxide, which the added thickness mostly repeats.", "note": "This is one small glass. Its step scatters from glass to glass by 0.6 to 1.2 V, depending on the layer, so only the mean of many is a prediction. A state's shares are as the DFT code divides it among the atoms, and another division would give other shares.", "zero_of_the_shifts": "The blank only adds HfO₂ to HfO₂, which should shift nothing, yet its vacuum step lies 0.26 ± 0.05 V from that of the stack with no layer, for an unknown cause. So the zero of these shifts is unsure by about that much, and those from the blank were mostly more negative than the measured ones.", "threshold_shift_of_all_cells_V": {"mean": -0.603, "standard_error": 0.082, "cells": 127, "mean_from_the_stack_with_no_layer": -0.336}, "r2SCAN": {"vacuum_step_hafnia_less_silica_eV": 0.864, "slab_gap_eV": 3.133, "highest_filled_state_shares": {"Si": 0.0, "O": 0.95, "Hf": 0.05, "Ga": 0.0, "Li": 0.0}, "lowest_empty_state_shares": {"Si": 0.2, "O": 0.62, "Hf": 0.03, "Ga": 0.12, "Li": 0.03}, "threshold_shift_V": -2.49, "largest_force_left_eV_per_angstrom": 0.062, "dopants": {"Ga": {"effective_coordination_number": 3.85, "oxygen_bond_angstrom": 1.889, "share_of_its_oxygens_on_Si": 0.19, "share_of_its_oxygens_on_Hf": 0.88}, "Li": {"effective_coordination_number": 2.91, "oxygen_bond_angstrom": 1.92, "share_of_its_oxygens_on_Si": 0.5, "share_of_its_oxygens_on_Hf": 0.6}}, "Si_O_Si_bridges": 41, "oxygens_on_one_Si": 14, "O_O_bonds": 0}, "structure_from_the_learned_potentials": {"cell_angstrom": [10.5, 10.5, 28.0], "elements": "Si Si O O Si O O Si O Si Si Si O O O O Si Si O O O O Si O O O O O Si O Si O O O O O Si O Si O Si O O O O O O O O O Si O Si Si Si Si O Si O O O O O Si Si O O O O O O Si O O O O O O Hf O O O O O Hf O O Hf O Hf O O Hf O O O Hf Hf O Hf Hf O O Hf O O O O Hf Hf O Hf Hf Hf O O O O Hf O O O O O O O Hf O Hf Hf O O Hf O O O O Hf Hf Hf O Hf O O Ga O Li O Ga Ga O Li Li O Ga O O Li O O", "tags": "1001111011100101110100101010010110101001110001111110100011100001001110101122122121122222211111211212222112122221212111122211111121222121212111221111111111111111", "positions_angstrom": [[6.254, 4.265, 13.668], [10.06, 7.42, 6.296], [2.42, 7.739, 7.434], [3.218, 8.016, 9.727], [10.42, 0.094, 11.44], [0.485, 3.528, 9.3], [8.74, 6.121, 9.523], [6.4, 3.985, 6.842], [5.197, 10.071, 10.213], [2.447, 1.471, 15.447], [8.683, 8.302, 12.221], [7.18, 6.887, 5.989], [9.618, 8.591, 7.348], [2.715, 0.722, 10.508], [2.889, 2.609, 8.358], [2.02, 6.94, 11.898], [10.281, 3.218, 10.702], [7.894, 4.801, 9.53], [6.654, 5.325, 5.9], [0.061, 5.998, 13.666], [2.307, 5.9, 5.638], [6.117, 7.909, 5.259], [5.059, 5.119, 11.032], [0.992, 3.598, 6.832], [4.121, 4.29, 10.01], [8.722, 7.001, 5.43], [10.052, 7.554, 11.649], [6.251, 1.048, 8.406], [8.091, 9.01, 7.712], [5.133, 4.494, 12.494], [3.432, 8.661, 8.284], [0.606, 9.85, 10.142], [4.015, 1.476, 15.002], [0.709, 1.144, 8.28], [6.515, 5.194, 10.324], [4.889, 4.062, 7.412], [0.7, 7.213, 12.829], [2.571, 5.163, 8.113], [4.986, 8.916, 5.884], [1.049, 8.394, 13.875], [1.701, 0.235, 9.295], [0.896, 0.134, 12.712], [0.806, 8.001, 5.392], [0.138, 6.085, 7.056], [6.625, 2.439, 6.261], [5.549, 4.204, 15.119], [7.218, 1.159, 10.898], [7.448, 5.341, 13.654], [10.076, 1.602, 10.916], [8.647, 3.635, 10.559], [3.344, 7.664, 11.297], [2.778, 10.134, 8.277], [0.808, 9.97, 14.211], [1.266, 2.675, 8.167], [3.678, 4.028, 8.478], [6.469, 0.862, 6.781], [4.601, 6.654, 11.26], [4.004, 0.016, 11.262], [8.83, 8.073, 13.804], [7.447, 4.266, 8.041], [7.717, 10.283, 6.725], [4.834, 8.659, 7.49], [3.55, 8.438, 5.197], [6.625, 0.22, 9.754], [1.484, 5.181, 6.887], [7.299, 7.582, 7.475], [1.218, 2.188, 14.64], [7.652, 9.478, 9.233], [6.661, 2.699, 13.257], [5.354, 0.035, 5.856], [3.594, 9.097, 12.003], [2.321, 7.546, 5.819], [7.5, 0.929, 15.039], [7.844, 2.865, 16.798], [3.634, 4.319, 22.752], [6.08, 7.813, 22.799], [8.023, 7.755, 19.048], [6.399, 6.061, 20.987], [7.516, 0.814, 21.267], [9.844, 1.316, 17.258], [3.678, 6.058, 20.791], [9.886, 3.888, 18.616], [7.827, 5.797, 17.003], [8.933, 9.561, 20.79], [7.517, 4.312, 21.273], [8.887, 7.814, 22.748], [3.633, 0.814, 22.742], [2.268, 7.81, 21.269], [6.074, 0.809, 22.792], [9.177, 2.078, 15.511], [7.972, 0.87, 19.152], [9.697, 4.201, 15.287], [1.013, 7.713, 17.358], [7.628, 9.304, 17.095], [8.881, 0.816, 22.744], [6.24, 9.552, 13.987], [0.65, 3.966, 13.846], [10.181, 6.061, 22.376], [2.415, 4.657, 14.419], [2.268, 4.313, 21.273], [4.933, 9.559, 22.371], [6.398, 2.564, 20.985], [1.153, 9.562, 20.989], [3.834, 5.592, 15.353], [0.238, 9.424, 18.073], [6.078, 4.308, 22.803], [4.564, 5.026, 17.216], [8.927, 2.567, 20.791], [4.93, 6.06, 22.379], [2.264, 0.813, 21.272], [3.678, 2.569, 20.792], [9.027, 5.603, 18.727], [7.519, 7.811, 21.273], [3.338, 2.554, 18.64], [1.149, 6.061, 20.982], [0.261, 6.421, 18.467], [1.983, 10.373, 15.264], [2.46, 7.85, 19.04], [6.306, 3.946, 17.413], [8.885, 4.319, 22.749], [3.681, 9.559, 20.786], [1.148, 2.562, 20.982], [7.072, 7.501, 15.375], [5.267, 7.395, 18.214], [2.705, 4.403, 19.121], [7.263, 4.376, 19.134], [5.629, 1.009, 14.032], [9.335, 2.428, 13.368], [10.18, 9.561, 22.378], [3.67, 6.281, 18.606], [0.83, 7.809, 22.799], [0.824, 0.813, 22.8], [4.93, 2.562, 22.378], [5.195, 2.482, 18.075], [0.828, 4.309, 22.799], [4.617, 6.877, 14.096], [3.637, 7.812, 22.741], [8.032, 9.455, 15.169], [10.179, 2.562, 22.376], [8.832, 6.152, 15.103], [7.169, 7.821, 11.922], [8.887, 9.641, 18.671], [6.404, 9.56, 20.979], [8.927, 6.064, 20.79], [6.881, 7.512, 17.431], [9.876, 10.372, 14.879], [10.324, 6.879, 9.813], [4.626, 0.989, 12.344], [6.163, 7.667, 13.664], [8.079, 2.221, 12.088], [2.481, 0.828, 19.196], [1.056, 0.716, 17.868], [3.334, 9.589, 19.03], [2.698, 6.711, 16.67], [8.904, 2.382, 18.543], [0.587, 3.956, 11.833], [2.369, 2.024, 16.936], [7.092, 7.216, 10.094], [9.927, 7.47, 16.101], [9.018, 9.864, 11.837]]}, "structure_after_r2SCAN": {"cell_angstrom": [10.5, 10.5, 28.0], "elements": "Si Si O O Si O O Si O Si Si Si O O O O Si Si O O O O Si O O O O O Si O Si O O O O O Si O Si O Si O O O O O O O O O Si O Si Si Si Si O Si O O O O O Si Si O O O O O O Si O O O O O O Hf O O O O O Hf O O Hf O Hf O O Hf O O O Hf Hf O Hf Hf O O Hf O O O O Hf Hf O Hf Hf Hf O O O O Hf O O O O O O O Hf O Hf Hf O O Hf O O O O Hf Hf Hf O Hf O O Ga O Li O Ga Ga O Li Li O Ga O O Li O O", "tags": "1001111011100101110100101010010110101001110001111110100011100001001110101122122121122222211111211212222112122221212111122211111121222121212111221111111111111111", "positions_angstrom": [[6.234, 4.235, 13.651], [10.06, 7.42, 6.296], [2.42, 7.739, 7.434], [3.208, 8.004, 9.714], [10.403, 0.086, 11.427], [0.474, 3.521, 9.29], [8.728, 6.129, 9.502], [6.4, 3.985, 6.842], [5.189, 10.054, 10.198], [2.391, 1.442, 15.446], [8.65, 8.296, 12.232], [7.18, 6.887, 5.989], [9.618, 8.591, 7.348], [2.72, 0.715, 10.507], [2.889, 2.609, 8.358], [1.982, 6.926, 11.862], [10.264, 3.205, 10.696], [7.892, 4.802, 9.533], [6.654, 5.325, 5.9], [0.042, 5.971, 13.647], [2.307, 5.9, 5.638], [6.117, 7.909, 5.259], [5.056, 5.11, 11.022], [0.992, 3.598, 6.832], [4.123, 4.276, 10.0], [8.722, 7.001, 5.43], [10.007, 7.531, 11.649], [6.251, 1.048, 8.406], [8.091, 9.01, 7.712], [5.127, 4.449, 12.459], [3.432, 8.661, 8.284], [0.605, 9.838, 10.132], [3.95, 1.47, 14.969], [0.709, 1.144, 8.28], [6.506, 5.207, 10.302], [4.889, 4.062, 7.412], [0.668, 7.189, 12.813], [2.571, 5.163, 8.113], [4.986, 8.916, 5.884], [1.02, 8.383, 13.833], [1.7, 0.23, 9.303], [0.878, 0.134, 12.696], [0.806, 8.001, 5.392], [0.138, 6.085, 7.056], [6.625, 2.439, 6.261], [5.513, 4.172, 15.087], [7.226, 1.155, 10.87], [7.432, 5.299, 13.617], [10.081, 1.588, 10.88], [8.638, 3.634, 10.527], [3.32, 7.644, 11.289], [2.778, 10.134, 8.277], [0.771, 9.952, 14.189], [1.266, 2.675, 8.167], [3.678, 4.028, 8.478], [6.469, 0.862, 6.781], [4.576, 6.635, 11.236], [4.005, -0.002, 11.264], [8.794, 8.065, 13.804], [7.447, 4.266, 8.041], [7.717, 10.283, 6.725], [4.834, 8.659, 7.49], [3.55, 8.438, 5.197], [6.615, 0.207, 9.753], [1.484, 5.181, 6.887], [7.299, 7.582, 7.475], [1.158, 2.164, 14.65], [7.644, 9.472, 9.223], [6.635, 2.664, 13.255], [5.354, 0.035, 5.856], [3.575, 9.079, 11.984], [2.321, 7.546, 5.819], [7.469, 0.892, 15.034], [7.799, 2.818, 16.776], [3.589, 4.208, 22.743], [6.034, 7.702, 22.79], [7.958, 7.648, 19.032], [6.354, 5.95, 20.978], [7.471, 0.702, 21.258], [9.826, 1.276, 17.227], [3.633, 5.947, 20.782], [9.813, 3.807, 18.615], [7.782, 5.74, 16.973], [8.888, 9.45, 20.781], [7.472, 4.201, 21.264], [8.842, 7.702, 22.739], [3.588, 0.703, 22.733], [2.223, 7.699, 21.26], [6.03, 0.698, 22.783], [9.156, 2.056, 15.523], [7.941, 0.767, 19.121], [9.669, 4.166, 15.27], [0.972, 7.627, 17.362], [7.584, 9.23, 17.093], [8.836, 0.704, 22.735], [6.182, 9.532, 13.994], [0.622, 3.941, 13.838], [10.136, 5.95, 22.367], [2.391, 4.609, 14.4], [2.223, 4.201, 21.264], [4.888, 9.448, 22.362], [6.353, 2.452, 20.976], [1.108, 9.451, 20.98], [3.793, 5.547, 15.35], [0.178, 9.34, 18.065], [6.033, 4.197, 22.794], [4.5, 4.932, 17.195], [8.882, 2.455, 20.782], [4.885, 5.949, 22.37], [2.22, 0.702, 21.262], [3.632, 2.458, 20.784], [8.964, 5.521, 18.729], [7.474, 7.7, 21.264], [3.306, 2.452, 18.647], [1.104, 5.95, 20.973], [0.194, 6.33, 18.436], [1.948, 10.346, 15.237], [2.4, 7.747, 19.019], [6.244, 3.86, 17.406], [8.84, 4.208, 22.74], [3.636, 9.448, 20.778], [1.103, 2.451, 20.973], [7.033, 7.461, 15.349], [5.206, 7.3, 18.177], [2.672, 4.302, 19.104], [7.194, 4.291, 19.112], [5.596, 0.986, 14.065], [9.323, 2.412, 13.333], [10.135, 9.449, 22.369], [3.615, 6.176, 18.607], [0.784, 7.698, 22.79], [0.779, 0.702, 22.791], [4.885, 2.45, 22.369], [5.154, 2.378, 18.036], [0.783, 4.198, 22.79], [4.566, 6.828, 14.064], [3.592, 7.701, 22.732], [8.0, 9.428, 15.183], [10.134, 2.451, 22.367], [8.797, 6.104, 15.105], [7.138, 7.828, 11.918], [8.839, 9.531, 18.685], [6.359, 9.449, 20.97], [8.882, 5.952, 20.781], [6.829, 7.44, 17.42], [9.837, 10.342, 14.842], [10.315, 6.839, 9.885], [4.644, 0.958, 12.34], [6.102, 7.658, 13.681], [8.044, 2.19, 12.107], [2.444, 0.72, 19.173], [1.022, 0.624, 17.862], [3.279, 9.491, 19.022], [2.648, 6.639, 16.642], [8.873, 2.286, 18.563], [0.576, 3.951, 11.812], [2.322, 1.972, 16.937], [7.106, 7.196, 10.126], [9.896, 7.422, 16.068], [9.005, 9.848, 11.816]]}, "run_times": ["melt and quench of 2 cells with the learned potential PET-MAD, 64 runs (160 atoms): 3,092 to 6,317 s each on 4 vCPUs (AMD EPYC, Intel Xeon).", "r²SCAN relaxation, 128 runs (160 atoms): 94 to 675 s each on 16 vCPUs (AMD EPYC, Intel Xeon).", "HSE06 single point, 4 runs (160 atoms): 408 to 799 s each on 16 vCPUs (AMD EPYC, Intel Xeon)."]}